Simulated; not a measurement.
{"formula": "NiZn8Ga2", "space_group": "C2/m", "property": "electric field gradients and quadrupole couplings", "method": {"name": "r²SCAN", "program": "our DFT code", "known_error": "In our tests on 74 crystals, 83 quadrupole couplings of various elements lay typically 10% from the measured ones, and within 25% four times in five, though small ones can be far off."}, "notes": ["The gradients are for atoms at rest. Vzz is the tensor's principal value of largest size. A coupling is the size of eQVzz/h, for the isotope's tabulated quadrupole moment Q (Stone, IAEA, INDC(NDS)-0833, 2021). A site's number counts its element's sites in the structure's order.", "The gradient at Ni is less sure than the known error says. In our repeats of gradients over 0.3 × 10²¹ V/m² that passed our other checks, our DFT code's and VASP's sizes differed by over a quarter at 17 of 48 sites of Ni and 12 of 44 of Ir, against 4% of all others.", "At Ni, Zn1, Zn2, Zn3 and Zn4, a coarser mesh of k-points may change the gradient by up to a quarter, or by 0.04 × 10²¹ V/m² where it is small."], "caution": "Some of these results are doubtful; see the notes after them.", "values": {"sites": {"Ni": {"Vzz_1e21_V_per_m2": 1.41, "asymmetry": 0.65, "isotope": "61Ni", "quadrupole_coupling_size_MHz": 5.53, "highest_NQR_line_MHz": 2.95}, "Zn1": {"Vzz_1e21_V_per_m2": -3.79, "asymmetry": 0.26, "isotope": "67Zn", "quadrupole_coupling_size_MHz": 11.2, "highest_NQR_line_MHz": 3.31}, "Zn2": {"Vzz_1e21_V_per_m2": -3.56, "asymmetry": 0.54, "isotope": "67Zn", "quadrupole_coupling_size_MHz": 10.5, "highest_NQR_line_MHz": 2.99}, "Zn3": {"Vzz_1e21_V_per_m2": 2.82, "asymmetry": 0.18, "isotope": "67Zn", "quadrupole_coupling_size_MHz": 8.32, "highest_NQR_line_MHz": 2.48}, "Zn4": {"Vzz_1e21_V_per_m2": 6.53, "asymmetry": 0.1, "isotope": "67Zn", "quadrupole_coupling_size_MHz": 19.3, "highest_NQR_line_MHz": 5.77}, "Ga": {"Vzz_1e21_V_per_m2": 2.22, "asymmetry": 0.07, "Vzz_axis": "at 60° to its shortest bond (to Zn)", "isotope": "69Ga", "quadrupole_coupling_size_MHz": 9.16, "highest_NQR_line_MHz": 4.58}}}, "structure": {"cell": {"a": 16.997, "b": 4.2, "c": 4.794, "beta": 104.89}, "sites": [["Ni", "2a", 0, 0, 0], ["Zn", "4i", 0.0772, 0, 0.6183], ["Zn", "4i", 0.1457, 0, 0.1724], ["Zn", "4i", 0.2493, 0, 0.8438], ["Zn", "4i", 0.4794, 0, 0.7369], ["Ga", "4i", 0.3251, 0, 0.4362]], "relaxed_in": "r²SCAN", "starting_structure": "a calculated one from the Alexandria database"}, "ground_state": {"method": "r²SCAN", "program": "our DFT code", "energy_above_hull_meV_per_atom": 92, "magnetic_order": "none"}, "notes_on_the_results": {"notes": ["At Ga, a coarser mesh of k-points changes the gradient by 10%.", "By Löwdin's projections, Ga's p orbital along the axis of Vzz holds 1.03 electrons, and the two across it 1.12 each on average. These counts move charge from anions to cations, so they compare only between sites with like neighbours, and to about 0.03 electron. In our tests an imbalance of under 0.2 electron followed the gradient poorly.", "The remaining notes are on the crystal's structure and ground state.", "Started from a learned potential's guess instead, DFT relaxes the crystal into another form, with space group C2/m and 14.76 Å³ per atom, which is 16 meV per atom lower, and which the energy above the hull doesn't count."]}, "run_times": {"this_property": ["Our DFT code, r²SCAN single point with electric field gradients, 2 runs (11 atoms): 15 s (1,125 k-points) and 29 s (576 k-points) on 16 vCPUs.", "Our DFT code, r²SCAN single point (11 atoms, 576 k-points): 13 s on 16 vCPUs (AMD EPYC).", "Together these used 15 vCPU-minutes."]}}